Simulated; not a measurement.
{"formula": "C14H13F3O5", "space_group": "P-1", "property": "effective masses", "method": {"name": "r²SCAN+rVV10 without spin–orbit coupling or phonons, as the bare bands' conductivity masses, averaged over each edge's carriers at 300 K", "program": "The DFT code and BoltzTraP2 26.3.1"}, "notes": ["A carrier's mass is the harmonic mean over directions.", "The distance to the next band is the least at one k-point, among the states within 0.1 eV of the edge.", "A density-of-states mass gives the effective density of states at 300 K, and can lie under the conductivity mass where a band isn't parabolic.", "Values are capped at 50 mₑ. A heavier mass is only rough, and the interpolation's noise can make it far too light.", "Coordinates of k are in the reciprocal axes of the conventional cell.", "The remaining notes are on the crystal's structure and ground state.", "In a crystal of molecules, the gap in r²SCAN+rVV10 was typically 35 to 45% narrower than by G₀W₀ in our tests."], "structure": {"cell": {"a": 6.355, "b": 10.023, "c": 10.83, "alpha": 68.38, "beta": 83.33, "gamma": 82.04}, "sites": [["C", "2i", 0.0358, 0.2156, 0.1752], ["C", "2i", 0.053, 0.9522, 0.2717], ["C", "2i", 0.0845, 0.4553, 0.1594], ["C", "2i", 0.1015, 0.5412, 0.76], ["C", "2i", 0.1087, 0.0802, 0.1474], ["C", "2i", 0.1374, 0.8129, 0.2505], ["C", "2i", 0.1482, 0.7803, 0.7423], ["C", "2i", 0.1559, 0.3331, 0.1281], ["C", "2i", 0.1906, 0.029, 0.7041], ["C", "2i", 0.219, 0.6594, 0.7092], ["C", "2i", 0.2681, 0.1414, 0.5709], ["C", "2i", 0.3683, 0.6003, 0.3324], ["C", "2i", 0.3644, 0.323, 0.0489], ["C", "2i", 0.3897, 0.1937, 0.0055], ["H", "2i", 0.0296, 0.0772, 0.0637], ["H", "2i", 0.1249, 0.9562, 0.3569], ["H", "2i", 0.1538, 0.4451, 0.7363], ["H", "2i", 0.1729, 0.549, 0.1201], ["H", "2i", 0.2552, 0.5196, 0.3634], ["H", "2i", 0.2877, 0.2103, 0.9253], ["H", "2i", 0.3605, 0.6618, 0.6425], ["H", "2i", 0.3755, 0.4221, 0.9616], ["H", "2i", 0.4283, 0.6185, 0.2298], ["H", "2i", 0.4358, 0.01, 0.8052], ["H", "2i", 0.4992, 0.5669, 0.397], ["H", "2i", 0.4457, 0.8324, 0.026], ["H", "2i", 0.495, 0.3151, 0.1099], ["O", "2i", 0.102, 0.7805, 0.1585], ["O", "2i", 0.2675, 0.7324, 0.3452], ["O", "2i", 0.2645, 0.8965, 0.6858], ["O", "2i", 0.2822, 0.0417, 0.8074], ["O", "2i", 0.3323, 0.0674, 0.1161], ["F", "2i", 0.1817, 0.135, 0.4665], ["F", "2i", 0.2165, 0.2765, 0.5718], ["F", "2i", 0.4797, 0.1219, 0.5514]], "relaxed_in": "r²SCAN+rVV10", "starting_structure": "a measured one from the Crystallography Open Database"}, "values": {"electron_mass_mₑ": 4.9, "electron_masses_by_direction_mₑ": {"at 9° from b": 2.3, "at 2° from a": 6.6, "at 2° from the normal to the ab plane": 30}, "electron_density_of_states_mass_mₑ": 6.5, "effective_density_of_conduction_states_at_300_K_per_cm3": 4.2e+20, "conduction_bottom_at": "near k = (0.21, −0.05, 0.39)", "distance_to_the_next_conduction_band_eV": 0.02, "hole_mass_mₑ": 17, "hole_masses_by_direction_mₑ": {"at 10° from a": 8.2, "at 18° from b": 17, "normal to the ab plane": "over 50"}, "hole_density_of_states_mass_mₑ": 8.8, "effective_density_of_valence_states_at_300_K_per_cm3": 6.6e+20, "valence_top_at": "zone-boundary point k = (0, 0, 0.5)", "distance_to_the_next_valence_band_eV": 0.18}, "ground_state": {"method": "r²SCAN+rVV10", "program": "dft", "energy_above_hull_meV_per_atom": 265, "magnetic_order": "none"}, "notes_on_the_results": {"notes": ["Holes, whose edge lies at the zone-boundary point k = (0, 0, 0.5): 8.23 mₑ at 10° from a, 17.3 at 18° from b and 640 normal to the ab plane, with a harmonic mean of 16.6. Their density-of-states mass, with all bands and valleys, is 8.84 mₑ. At the edge's own wavevector, the next band lies 0.29 eV lower. Among the states within 0.1 eV of the edge, that vertical distance falls to about 0.18 eV.", "The remaining notes are on the crystal's structure and ground state.", "Its volume ends 7% smaller than in the measured structure from which it began. The calculation leaves out thermal and zero-point expansion."], "on_the_method": {"known_error": "We have no test on crystals of molecules or on bands as narrow as its electrons' and holes', whose masses depend strongly on the functional, and whose real carriers often hop as small polarons."}}, "run_times": {"this_property": ["r²SCAN+rVV10 single point with band energies, 5 runs (70 atoms, 18 k-points): from 14 s (bands at 1 k-point) to 2.4 min (bands at 320 k-points) on 16 vCPUs (Intel Xeon), summing to 5.7 min.", "BoltzTraP2, band interpolation and Boltzmann transport (70 atoms, 6 bands, 300 irreducible k-points): 3 s on 4 vCPUs (Intel Xeon).", "Together these used 92 vCPU-minutes."]}}